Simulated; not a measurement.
{"formula": "Ni3AuP8", "space_group": "R-3", "property": "relaxed structure and formation energy", "method": {"name": "r²SCAN", "program": "dft", "known_error": "On compounds other than oxides and halides in our tests, it missed measured formation enthalpies by 0.06 eV per atom and volumes by 1.6% on average. Its competing phases and elements may have used any of our builds. Put on one zero, their energies agreed within 0.13 meV per atom in nine of ten, but about one magnetic run in fifty ended in another state."}, "notes": ["A learned potential took the relaxation's first steps, and DFT finished it. No distortion of lower symmetry was looked for, except any that an order of spins or orbitals brings, so the crystal may be unstable against one.", "The values with spin–orbit coupling rest on a further run, with no atom moved. All the others leave it out.", "The hull is built from a list of measured and predicted phases of these elements, in the same method. Most of those were relaxed by a learned potential and then loosely by DFT, which in a few left the potential's cell as it was.", "In our tests the cohesive energies of 22 transition metals missed by 0.4 eV per atom on average, and a compound carries its elements' errors in proportion.", "The states at the Fermi level are averaged over about 0.1 eV.", "A label such as P1 counts that element's sites, in the structure's order.", "The formation energy is relative to ferromagnetic fcc Ni, fcc Au and black P (measured enthalpies usually start from red P or else from white P, which lies higher).", "Our list of phases has no other structure of this formula, so none was compared."], "values": {"formation_energy_eV_per_atom": -0.311, "energy_above_hull_meV_per_atom": 52, "cohesive_energy_eV_per_atom": 4.02, "band_gap_eV": 0.0, "states_at_fermi_level_per_eV_per_atom": 0.3, "unenhanced_sommerfeld_coefficient_mJ_per_K2_per_mol_of_atoms": 0.7, "density_g_per_cm3": 5.99, "volume_Å3_per_atom": 14.34, "magnetic_order": "none", "formation_energy_with_spin_orbit_eV_per_atom": -0.321, "band_gap_with_spin_orbit_eV": 0.0, "states_at_fermi_level_with_spin_orbit_per_eV_per_atom": 0.3, "dimensions_of_bonding": 3, "is_polar": false, "nearest_neighbours_Å": {"P–P": 2.19, "Ni–P": 2.27, "Au–P": 2.45}, "neighbours": {"Ni": "6 P (4 at 2.27 and 2 at 2.33 Å) [NiP₆ octahedron, angles 85 to 95°]", "Au": "6 P at 2.45 Å [AuP₆ octahedron, angles 85 to 95°]", "P1": "1 P at 2.22 Å and 3 Ni at 2.33 Å", "P2": "1 P at 2.19 Å, 2 Ni at 2.27 Å and 1 Au at 2.45 Å"}, "shortest_distances_of_other_pairs_Å": {"Ni–Ni": 3.93, "Ni–Au": 3.93}, "lowest_mixture_of_other_formulas": [{"formula": "NiP2", "space_group": "Pnnm", "share_of_atoms": 0.625, "formation_energy_eV_per_atom": -0.436, "structure_is_by_analogy": true}, {"formula": "Au2P3", "space_group": "C2/m", "share_of_atoms": 0.208, "formation_energy_eV_per_atom": -0.166, "structure_is_from": "the Materials Project"}, {"formula": "NiP3", "space_group": "Im-3", "share_of_atoms": 0.167, "formation_energy_eV_per_atom": -0.333, "structure_is_from": "the Materials Project"}], "energy_above_that_mixture_meV_per_atom": 52}, "structure": {"cell": {"a": 7.874, "c": 9.614}, "sites": [["Ni", "9d", 0.5, 0, 0.5], ["Au", "3b", 0, 0, 0.5], ["P", "6c", 0, 0, 0.1155], ["P", "18f", 0.0131, 0.2703, 0.3649]], "relaxed_in": "r²SCAN", "before_relaxation": {"source": "a guess, made by putting other elements into a structure that a learned potential had relaxed, and scaling its cell", "space_group": "R-3", "cell": {"a": 7.948, "c": 9.757}, "sites": [["Ni", "9d", 0.5, 0, 0.5], ["Au", "3b", 0, 0, 0.5], ["P", "6c", 0, 0, 0.1222], ["P", "18f", 0.0032, 0.2665, 0.3668]]}}, "notes_on_the_results": {"notes": ["Through its 6 P, Ni shares corners with 8 Ni (Ni–P–Ni 116 to 120°) and 4 Au. Through its 6 P, Au shares corners with 12 Ni.", "The NiP₂ in the mixture lies 20 meV per atom below a measured form, which is in space group C2/c (COD 1526196).", "No lower state came from starting with parallel spins."]}, "run_times": {"relaxation_and_ground_state": ["The learned potential PET-OMat, first guess at the structure, which DFT may not use (12 atoms): 7 s on 4 vCPUs (Intel Xeon).", "r²SCAN single point, 2 runs (12 atoms): 11 s (196 k-points, light settings) and 12 s (54 k-points, spin-polarised) on 4 vCPUs (AMD EPYC).", "r²SCAN single point, 3 runs (12 atoms): from 7 s (500 k-points) to 8 s (196 k-points, spin-polarised, light settings) on 16 vCPUs (AMD EPYC), summing to 22 s.", "r²SCAN relaxation (12 atoms, 250 k-points, 6 steps): 10 s on 16 vCPUs (AMD EPYC).", "r²SCAN single point with band energies (12 atoms, 250 k-points, bands at 246 k-points): 11 s on 16 vCPUs (AMD EPYC).", "r²SCAN single point with density of states (12 atoms, 108 k-points, 864-point k-mesh for the density of states): 9 s on 16 vCPUs (AMD EPYC).", "r²SCAN+SOC single point with density of states (12 atoms, 108 k-points, 864-point k-mesh for the density of states): 20 s on 16 vCPUs (AMD EPYC).", "Together these used 21 vCPU-minutes."]}}